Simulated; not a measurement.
{"formula": "RbLiInBr3", "space_group": "P2_1/m", "property": "band gap", "method": {"name": "HSE06, without phonons or spin–orbit coupling, but for the values that name the coupling", "program": "dft", "known_error": "In our tests on 31 oxides and halides of Zn, Cd, Ga, In, Ge, Sn or Sb, HSE06's gap was nearly always narrower than the measured one, by 0.55 eV on average."}, "notes": ["HSE06's band edges were sought on its k-mesh, at points where the ground state's bands lie at or near their edges, and where its own levels pointed to a narrower gap. So a place that symmetry doesn't fix is usually taken from those bands, and is only rough.", "Coordinates of k are in the reciprocal axes of the conventional cell."], "values": {"band_gap_eV": 3.74, "gap_type": "indirect", "valence_top_at": "near k = (0, 0.14, 0)", "conduction_bottom_at": "zone-boundary point k = (0.5, 0, −0.5)", "least_direct_gap_eV": 3.77, "least_direct_gap_at": "zone-boundary point k = (0.5, 0, −0.5)", "band_gap_with_spin_orbit_eV": 3.71}, "structure": {"cell": {"a": 9.851, "b": 4.353, "c": 9.905, "beta": 93.48}, "sites": [["Rb", "2e", 0.1865, 0.25, 0.1398], ["Li", "2e", 0.5886, 0.25, 0.099], ["In", "2e", 0.1896, 0.25, 0.6138], ["Br", "2e", 0.5298, 0.25, 0.842], ["Br", "2e", 0.8393, 0.25, 0.1315], ["Br", "2e", 0.8918, 0.25, 0.6177]], "relaxed_in": "r²SCAN+rVV10", "starting_structure": "a calculated one from the Alexandria database"}, "ground_state": {"method": "r²SCAN+rVV10", "program": "dft", "energy_above_hull_meV_per_atom": 50, "band_gap_eV": 3.26, "magnetic_order": "none"}, "notes_on_the_results": {"notes": ["The gap with spin–orbit coupling is HSE06's, less the 0.03 eV that the coupling takes from the gap in r²SCAN on this structure."]}, "run_times": {"this_property": ["HSE06 single point with band energies (12 atoms, 12 k-points, bands at 6 k-points): 7 s on 16 vCPUs (AMD EPYC).", "r²SCAN single point, 2 runs (12 atoms): 10 s (24 k-points) and 20 s (90 k-points) on 4 vCPUs (Intel Xeon).", "r²SCAN single point with band energies (12 atoms, 24 k-points, bands at 78 k-points): 5 s on 16 vCPUs (AMD EPYC).", "r²SCAN single point with band energies (12 atoms, 24 k-points, bands at 24 k-points): 19 s on 4 vCPUs (Intel Xeon).", "r²SCAN+SOC single point with band energies (12 atoms, 24 k-points, with a search for the band edges over many further k-points): 13 s on 16 vCPUs (Intel Xeon).", "Together these used 9.9 vCPU-minutes.", "Of these, the runs added for a study of the band edges with spin–orbit coupling (methods run: r²SCAN, r²SCAN+SOC) used 8.1 vCPU-minutes.", "A calculation may also rest on runs that weren't added for it."]}}